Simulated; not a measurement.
{"formula": "BaTe2", "space_group": "C2/c", "property": "refractive index and optical absorption", "method": {"name": "r²SCAN+rVV10 by independent particles, moved to HSE06's gap, without excitons, local fields, phonons or spin–orbit coupling", "program": "dft", "known_error": "In our tests on 54 crystals with direct gaps over 1.2 eV, it missed the refractive index measured below the gap by 3% on average, while Abbe numbers were about a quarter too high, and absorption near the edge was often only half the measured."}, "notes": ["Local fields, which are strong in a molecule or a molecular ion, would lower the index most along its bonds, and can halve the birefringence. If p, d or f levels of Te form a band edge, spin–orbit coupling mixes them, which can brighten a weak or forbidden transition, though not one that parity forbids, and can shrink the spread between polarisations.", "Coordinates of k are in the reciprocal axes of the conventional cell.", "The remaining notes are on the crystal's structure and ground state.", "Without spin–orbit coupling, a narrow gap in r²SCAN+rVV10 of a compound of Sb, Te, Hg or Tl can be too wide as well as too narrow.", "With spin–orbit coupling a gap in r²SCAN+rVV10 is usually too narrow, so it needn't be nearer the real one than the gap without."], "caution": "Some of these results are doubtful; see the notes after them.", "values": {"refractive_index_at_long_wavelengths": 3.29, "electronic_permittivity": 11.7, "refractive_index_at_589_nm": 2.01, "refractive_index_at_589_nm_by_polarisation": {"at 3° from a": 1.85, "along b": 1.8, "nearly perpendicular to the ab plane": 2.39}, "birefringence_at_long_wavelengths": 2.24, "birefringence_at_589_nm": 0.595, "abbe_number": null, "onset_of_direct_absorption_at_1_per_μm_eV": 1.22, "onset_above_band_gap_eV": 0.23, "onset_of_direct_absorption_at_10_per_μm_eV": 1.33, "direct_absorption_at_589_nm_per_μm": 27, "efficiency_of_an_ideal_solar_cell_0.5_μm_thick_by_direct_absorption_percent": 25.9}, "structure": {"cell": {"a": 10.77, "b": 5.244, "c": 9.769, "beta": 118.46}, "sites": [["Ba", "4e", 0, 0.1152, 0.25], ["Te", "8f", 0.1538, 0.3862, 0.0337]], "relaxed_in": "r²SCAN+rVV10", "starting_structure": "a calculated one from the Alexandria database"}, "ground_state": {"method": "r²SCAN+rVV10", "program": "dft", "energy_above_hull_meV_per_atom": 31, "magnetic_order": "none"}, "notes_on_the_results": {"notes": ["Every transition is moved up by 0.42 eV, which makes the least direct gap 1.06 eV, as in HSE06. The band gap in HSE06 is 0.98 eV, and without phonons nothing is absorbed between the two.", "The transition across r²SCAN+rVV10's least direct gap, at the zone-boundary point k = (0.5, 0.5, −0.5), is forbidden or nearly so: its Kane energy 2|p|²/m is under 0.01 eV. The first transition at that point whose mean Kane energy is 1 eV or more lies 0.18 eV higher.", "Some polarisation reaches 1 per μm at 1.19 eV, and at 1.55 eV all of them do, a spread of 0.36 eV. The first polarisation lies at 7° from a and the last perpendicular to the ab plane, 84° apart.", "Up to 8 eV, the mean ε₂, smoothed by 0.1 eV, has peaks of 25 at 1.5 eV, 7.3 at 3.5 eV and 7.7 at 5.2 eV.", "Light of 589 nm lies above the direct gap, so the index there is the real part of a complex one, which we haven't tested and which can change fast with the wavelength. The mean index rises by 0.2365 from 656 to 486 nm, for an Abbe number of 4.3, which doesn't count, since the crystal absorbs at or near those wavelengths.", "The mean indices, the absorption, its onsets and the efficiency are from n and k averaged over the three principal polarisations, whose permittivities are the eigenvalues of the complex tensor. The electronic permittivity is the mean of those eigenvalues in the static limit, and so needn't be the mean index squared. At 589 nm the three polarisations have indices of 1.80, 1.85 and 2.39, and coefficients 4πk/λ of 16, 64 and 1.9 per μm. The onsets that are given for single polarisations are for linear ones, which needn't be these. Where the polarisations differ much, a real film or powder can be far from their mean, depending on its grains' size and orientation. Strong transitions at lower photon energies push at least one polarisation's ε₁ near or below zero there. Local fields and those transitions' lifetimes would move and weaken that resonance, so the values at this wavelength are only rough.", "Sunlight (AM1.5G) offers 49.3 mA/cm² above the band gap of 0.98 eV, of which a film 500 nm thick on a mirror, with no reflection at its front, absorbs 40.9 by direct transitions. With only the radiative loss of a perfect absorber with that gap, a film's efficiency would be 25.9%.", "Spin–orbit coupling, which is left out, narrows the least direct gap by 0.14 eV, and may move the onsets by as much.", "The onsets share the error of HSE06's gap. In our tests on 27 semiconductors to which it gave under 1 eV, HSE06 missed the measured gap by 0.2 eV on average.", "The remaining notes are on the crystal's structure and ground state.", "The crystal lies 31 meV per atom above another structure of this formula, one from the Materials Project in space group I4/mcm."]}, "run_times": {"this_property": ["HSE06 single point with band energies (6 atoms, 60 k-points, bands at 4 k-points): 17 s on 16 vCPUs (AMD EPYC).", "r²SCAN+rVV10 single point with independent-particle optics (6 atoms, 144 k-points, 72-point k-mesh for the optics, 93 bands, k·p interpolation between the k-points): 54 s on 4 vCPUs (AMD EPYC).", "r²SCAN+rVV10 single point with independent-particle optics (6 atoms, 144 k-points, 1 k-point for the optics, 22 empty bands): 28 s on 4 vCPUs (AMD EPYC).", "Together these used 10 vCPU-minutes."]}}